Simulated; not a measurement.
{"material": "amorphous Al₀.₉Si₀.₁O₁.₅₅ on monolayer MoS₂", "family": "amorphous insulators on monolayer channels", "design": {"channel": "MoS2", "host": "Al", "guest": "Si", "share": 0.1, "nitrogen": 0}, "what": "one periodic stack of amorphous Al₀.₉Si₀.₁O₁.₅₅ and monolayer MoS₂, with two interfaces", "formula": "Al48Mo12H8O86S24Si5", "method": "A stack is periodic, with one perfect trigonal prismatic sheet of 12 formula units between the two faces of a film of the insulator. The film was melted and quenched alone by the learned potential PET-MAD, with every mass set to 25 u, and four hydrogens on each face, which extra anions balance (two H₂O in an oxide). Restraints kept it within 21 Å, the anions apart, and each hydrogen on an anion near its face. That potential, with D3's dispersion, laid the sheet on the film and set the stack's height. Then r²SCAN+rVV10 relaxed its atoms for up to about eight steps at Γ, and r²SCAN at one other k-point lined up the sheet and the film's middle by the potentials at their atoms. The insulator's edges are medians over 6 cells of the glass alone, which PET-MAD quenched and r²SCAN relaxed. They are from PBE0 with 1/ε∞ of exact exchange, in one snapshot of PET-MAD's zero-point and 300 K vibrations. The sheet is cut from the 2H crystal, as r²SCAN+rVV10 relaxes that. Its edges are the free sheet's in HSE06, each moved as spin–orbit coupling moves r²SCAN's. The code is our DFT code, but for the crystal, the spin–orbit shifts and the glass's ε∞, which are VASP's.", "check_against_measurements": {"summary": "This method failed its check, against 20 barriers for holes by photoemission on MoS₂ and WS₂ of one or more layers. A change of insulator was 1.31 eV off (root mean square), where 0.5 was allowed and predicting no change gives 1.28. The values were 1.0 eV off, and the worst, one each of TiO₂ and ZnO, 2.5 eV. Three changes of channel on silica were 0.95 eV off, against 0.57. Six conduction edges by internal photoemission were from 0.4 eV too low to 1.4 eV too high. These figures are from before hydrogen was tethered to the anions in the melt. The channel's gap, which the barrier for electrons subtracts, is unchecked, as are the density, the permittivity and the bonds.", "properties": {}}, "caveats": ["The barriers rest on the dipoles of the film's faces, which the potential and the assumed amount of hydrogen set, and the standard errors leave that out. The potential feels no long-range field, and nothing keeps a film unpolarised. So a stack's barriers are for the film's middle, between faces whose own can differ by 2 eV. An insulator that is grown on a sheet may meet it quite differently, and its screening of the sheet's gap isn't included.", "A stack has a gap if r²SCAN gives it over 0.3 eV at its one k-point. The others are averaged in, and the mean is unsound if they are the majority.", "By our own rule, a cell is partly crystallised if its cations' strongest Bragg peak is over half a perfect crystal's. Glassy ones have 0.15 to 0.4 of it, and some lie between.", "The hybrid's gaps of these glasses can miss those of real films by about 2 eV either way. Silica's is 9.9 eV against a measured 8.9 (Afanas'ev and Stesmans, 2000).", "The quick quench leaves defects in some films, such as molecules of water, or silicon with under four anions."], "against_photoemission": "This very pair wasn't compared. In the check's Al₂O₃ on monolayer MoS₂, the insulator's conduction edge over the channel's valence edge is 0.31 eV above one group's measured value, and the barrier for holes is 0.61 eV below one group's measured value. In the check's Al₂O₃ on multilayer MoS₂, the barrier for holes is within 0.1 eV of the median of 2 series of measurements (whose values span 0.0 eV). This design may miss by another amount.", "this_stack": {"electron_barrier_ev": 1.516, "hole_barrier_ev": 3.898, "r2scan_gap_at_one_k_point_ev": 2.111}, "mean_of_all_stacks": {"electron_barrier_ev": 2.231, "hole_barrier_ev": 3.182, "percent_with_a_gap": 93.75}, "partly_crystallised": false, "strongest_bragg_peak_of_the_cations": 0.217, "closest_pair_across_without_hydrogen": {"atoms": "S–O", "angstrom": 2.82}, "hydrogens_on_no_anion": 0, "oxygens_with_two_or_more_hydrogens": 0, "silicons_with_under_four_anions": 0, "quench_ps": 14.1, "structure_from_learned_potential": {"lattice_angstrom": [[11.0, 0.0, 0.0], [-5.5, 9.526, 0.0], [0.0, 0.0, 26.352]], "sites_fractional": [["Mo", 0.1799, 0.6741, 0.0562], ["S", 0.846, 0.3399, 0.9966], ["S", 0.8443, 0.3382, 0.1139], ["Mo", 0.3466, 0.0078, 0.0563], ["S", 0.0135, 0.6747, 0.997], ["S", 0.0129, 0.6744, 0.1144], ["Mo", 0.1803, 0.174, 0.0567], ["S", 0.8458, 0.8403, 0.9976], ["S", 0.8473, 0.8419, 0.1155], ["Mo", 0.3467, 0.5088, 0.0571], ["S", 0.0138, 0.1734, 0.9973], ["S", 0.0129, 0.174, 0.1151], ["Mo", 0.5132, 0.8404, 0.0565], ["S", 0.1805, 0.5074, 0.9975], ["S", 0.1779, 0.5073, 0.1155], ["Mo", 0.5141, 0.3416, 0.057], ["S", 0.1806, 0.0079, 0.9974], ["S", 0.1809, 0.0075, 0.1155], ["Mo", 0.6794, 0.6738, 0.057], ["S", 0.3482, 0.3432, 0.9991], ["S", 0.3471, 0.3423, 0.1156], ["Mo", 0.8465, 0.0071, 0.0563], ["S", 0.5129, 0.674, 0.9979], ["S", 0.5131, 0.6751, 0.1159], ["Mo", 0.6783, 0.1723, 0.0554], ["S", 0.3472, 0.8412, 0.9975], ["S", 0.3463, 0.841, 0.1153], ["Mo", 0.8457, 0.5068, 0.0558], ["S", 0.5116, 0.1747, 0.9972], ["S", 0.5136, 0.174, 0.1153], ["Mo", 0.0138, 0.8417, 0.0563], ["S", 0.6786, 0.5075, 0.9975], ["S", 0.6817, 0.5078, 0.1158], ["Mo", 0.0127, 0.3397, 0.056], ["S", 0.6794, 0.0056, 0.9971], ["S", 0.6801, 0.0078, 0.115], ["O", 0.8275, 0.9188, 0.5631], ["Al", 0.1263, 0.8812, 0.4855], ["O", 0.4532, 0.055, 0.582], ["O", 0.3012, 0.1062, 0.3827], ["Al", 0.5436, 0.251, 0.5953], ["O", 0.3472, 0.7971, 0.2744], ["Al", 0.4227, 0.7026, 0.648], ["O", 0.1352, 0.7039, 0.7334], ["O", 0.084, 0.5387, 0.2853], ["O", 0.1329, 0.2241, 0.5355], ["O", 0.998, 0.1413, 0.7194], ["O", 0.0133, 0.9559, 0.4909], ["O", 0.3885, 0.2629, 0.611], ["Al", 0.4085, 0.7292, 0.4093], ["Al", 0.435, 0.2164, 0.3372], ["Al", 0.0211, 0.9998, 0.5556], ["O", 0.4863, 0.6063, 0.4066], ["Al", 0.1385, 0.4712, 0.6157], ["Al", 0.7501, 0.3241, 0.7784], ["O", 0.0191, 0.3607, 0.3666], ["O", 0.4535, 0.3791, 0.3242], ["O", 0.0005, 0.0411, 0.39], ["Al", 0.2736, 0.9119, 0.5848], ["O", 0.2577, 0.416, 0.6191], ["O", 0.6122, 0.0297, 0.292], ["O", 0.7475, 0.6077, 0.6833], ["O", 0.8935, 0.7206, 0.7697], ["O", 0.3532, 0.5252, 0.2944], ["O", 0.8539, 0.1164, 0.3259], ["Al", 0.7261, 0.1815, 0.3339], ["Al", 0.4111, 0.9771, 0.6878], ["Al", 0.2622, 0.6189, 0.3004], ["Al", 0.8118, 0.5647, 0.6284], ["Al", 0.9342, 0.6581, 0.431], ["Al", 0.0481, 0.0472, 0.6771], ["O", 0.9064, 0.7247, 0.2272], ["O", 0.5979, 0.671, 0.5104], ["O", 0.7799, 0.8613, 0.2722], ["O", 0.0542, 0.8488, 0.4164], ["Al", 0.3819, 0.4713, 0.3606], ["O", 0.9473, 0.565, 0.3831], ["Al", 0.419, 0.4288, 0.2608], ["O", 0.6205, 0.8611, 0.3634], ["O", 0.384, 0.0833, 0.8364], ["O", 0.3014, 0.6428, 0.7977], ["O", 0.2901, 0.2717, 0.2322], ["Al", 0.1012, 0.2163, 0.2379], ["O", 0.0857, 0.0967, 0.6145], ["Al", 0.9872, 0.6394, 0.7832], ["O", 0.9072, 0.4668, 0.7977], ["O", 0.4841, 0.4144, 0.706], ["O", 0.6993, 0.7731, 0.7252], ["O", 0.0474, 0.689, 0.4873], ["Al", 0.172, 0.6385, 0.5078], ["O", 0.5074, 0.8827, 0.4491], ["O", 0.5953, 0.9543, 0.5402], ["O", 0.9945, 0.3639, 0.654], ["Al", 0.67, 0.9686, 0.4153], ["O", 0.4371, 0.8893, 0.8388], ["Al", 0.7668, 0.9991, 0.5199], ["O", 0.7972, 0.7043, 0.4358], ["Al", 0.9056, 0.9003, 0.4366], ["O", 0.1306, 0.7581, 0.825], ["O", 0.7895, 0.6483, 0.5794], ["O", 0.7811, 0.3862, 0.4661], ["Al", 0.8461, 0.2757, 0.4541], ["Al", 0.2786, 0.1552, 0.8397], ["Al", 0.5822, 0.0049, 0.6015], ["O", 0.271, 0.6163, 0.3663], ["Al", 0.9493, 0.4029, 0.2442], ["O", 0.4216, 0.6203, 0.7037], ["O", 0.909, 0.4907, 0.2002], ["O", 0.8602, 0.1855, 0.5131], ["O", 0.9891, 0.622, 0.6447], ["Al", 0.5841, 0.621, 0.688], ["O", 0.5663, 0.6873, 0.6229], ["O", 0.561, 0.1769, 0.3565], ["O", 0.3039, 0.9452, 0.469], ["O", 0.2639, 0.6186, 0.4571], ["O", 0.3009, 0.7944, 0.5453], ["Al", 0.1189, 0.9834, 0.3695], ["O", 0.2396, 0.2064, 0.8943], ["O", 0.8257, 0.3439, 0.2993], ["O", 0.3661, 0.0887, 0.2854], ["O", 0.4851, 0.1541, 0.6765], ["O", 0.6437, 0.1483, 0.8008], ["Al", 0.03, 0.2008, 0.3549], ["O", 0.0615, 0.0381, 0.2241], ["O", 0.2285, 0.3537, 0.3926], ["Al", 0.278, 0.7785, 0.7878], ["O", 0.3425, 0.2723, 0.7862], ["O", 0.1147, 0.0801, 0.804], ["O", 0.1317, 0.1915, 0.3043], ["Al", 0.2316, 0.263, 0.5922], ["O", 0.7788, 0.9465, 0.4579], ["Si", 0.6137, 0.3217, 0.4775], ["Si", 0.4988, 0.4057, 0.7697], ["O", 0.5882, 0.3223, 0.5372], ["O", 0.5651, 0.5441, 0.2268], ["O", 0.1014, 0.4813, 0.5511], ["Al", 0.2071, 0.0903, 0.2689], ["O", 0.7165, 0.3743, 0.6297], ["Si", 0.4836, 0.0399, 0.8087], ["Al", 0.6073, 0.5979, 0.453], ["O", 0.2318, 0.6414, 0.6456], ["Al", 0.1628, 0.4663, 0.4114], ["Al", 0.4482, 0.9417, 0.5015], ["O", 0.8258, 0.2848, 0.7234], ["Si", 0.1363, 0.7073, 0.6713], ["Al", 0.9645, 0.4686, 0.3379], ["Al", 0.7172, 0.9465, 0.3079], ["O", 0.484, 0.8879, 0.6521], ["Al", 0.9408, 0.8786, 0.2579], ["O", 0.0855, 0.9298, 0.3054], ["O", 0.6238, 0.3776, 0.7797], ["Al", 0.8038, 0.2895, 0.6558], ["Al", 0.4357, 0.9721, 0.3089], ["O", 0.0114, 0.2974, 0.2231], ["Al", 0.6873, 0.7207, 0.5668], ["O", 0.24, 0.8756, 0.6538], ["O", 0.0329, 0.3756, 0.4595], ["Al", 0.0445, 0.3122, 0.5185], ["O", 0.7319, 0.136, 0.6239], ["Al", 0.1703, 0.2129, 0.7542], ["O", 0.3943, 0.9461, 0.7542], ["Al", 0.3415, 0.5423, 0.7621], ["O", 0.4849, 0.5345, 0.7894], ["O", 0.3818, 0.9047, 0.3704], ["O", 0.1737, 0.3796, 0.7486], ["Al", 0.0003, 0.3034, 0.7175], ["O", 0.9638, 0.8715, 0.6869], ["Al", 0.4096, 0.0436, 0.4128], ["O", 0.2249, 0.1471, 0.7018], ["O", 0.7522, 0.152, 0.4064], ["Al", 0.394, 0.2469, 0.6775], ["Si", 0.8339, 0.7544, 0.7194], ["O", 0.5651, 0.4194, 0.4482], ["O", 0.5347, 0.1495, 0.4626], ["O", 0.1459, 0.9322, 0.5563], ["H", 0.9217, 0.5813, 0.2113], ["H", 0.6124, 0.6394, 0.2396], ["H", 0.3587, 0.804, 0.238], ["H", 0.8071, 0.6622, 0.2221], ["H", 0.489, 0.8398, 0.8357], ["H", 0.1321, 0.7376, 0.8605], ["H", 0.0214, 0.0089, 0.813], ["H", 0.3006, 0.2456, 0.923]]}, "structure_after_r2scan": {"lattice_angstrom": [[11.0, 0.0, 0.0], [-5.5, 9.526, 0.0], [0.0, 0.0, 26.352]], "sites_fractional": [["Mo", 0.2244, 0.6625, 0.0546], ["S", 0.8914, 0.3288, 0.9949], ["S", 0.8903, 0.3284, 0.113], ["Mo", 0.391, 0.996, 0.0548], ["S", 0.0584, 0.6631, 0.995], ["S", 0.0576, 0.6628, 0.1133], ["Mo", 0.2246, 0.1626, 0.0552], ["S", 0.8909, 0.8292, 0.9954], ["S", 0.8912, 0.8292, 0.114], ["Mo", 0.3914, 0.4966, 0.0553], ["S", 0.0577, 0.1621, 0.9958], ["S", 0.0578, 0.1631, 0.1141], ["Mo", 0.558, 0.8291, 0.0548], ["S", 0.2249, 0.4959, 0.9956], ["S", 0.2237, 0.4959, 0.1144], ["Mo", 0.5589, 0.3296, 0.0549], ["S", 0.2249, 0.9968, 0.9955], ["S", 0.2243, 0.9955, 0.1144], ["Mo", 0.7243, 0.6623, 0.0547], ["S", 0.3921, 0.3302, 0.9966], ["S", 0.3924, 0.3298, 0.1144], ["Mo", 0.8911, 0.9958, 0.0549], ["S", 0.5574, 0.6622, 0.9957], ["S", 0.5585, 0.6633, 0.1143], ["Mo", 0.7245, 0.162, 0.0542], ["S", 0.3913, 0.8294, 0.9956], ["S", 0.391, 0.829, 0.1142], ["Mo", 0.8912, 0.4957, 0.0542], ["S", 0.5574, 0.1624, 0.9954], ["S", 0.5587, 0.1625, 0.114], ["Mo", 0.0581, 0.8297, 0.0545], ["S", 0.7242, 0.4958, 0.9953], ["S", 0.7257, 0.4962, 0.114], ["Mo", 0.0577, 0.329, 0.0546], ["S", 0.7245, 0.995, 0.9953], ["S", 0.7246, 0.9961, 0.1141], ["O", 0.802, 0.9171, 0.5652], ["Al", 0.1173, 0.8748, 0.4888], ["O", 0.4406, 0.0625, 0.5873], ["O", 0.2981, 0.1015, 0.3853], ["Al", 0.5284, 0.259, 0.5872], ["O", 0.3551, 0.8075, 0.2774], ["Al", 0.4074, 0.7074, 0.6495], ["O", 0.1179, 0.6981, 0.7338], ["O", 0.0874, 0.5431, 0.2853], ["O", 0.1548, 0.2699, 0.5288], ["O", 0.9754, 0.1418, 0.7149], ["O", 0.0039, 0.9511, 0.4976], ["O", 0.3753, 0.2633, 0.6086], ["Al", 0.4313, 0.7687, 0.3966], ["Al", 0.4312, 0.2155, 0.34], ["Al", 0.9795, 0.9408, 0.5634], ["O", 0.4859, 0.6271, 0.4036], ["Al", 0.121, 0.4639, 0.6203], ["Al", 0.7228, 0.3157, 0.7771], ["O", 0.0171, 0.3729, 0.3728], ["O", 0.4445, 0.3765, 0.328], ["O", 0.0049, 0.0537, 0.3957], ["Al", 0.2674, 0.9083, 0.5867], ["O", 0.2221, 0.3889, 0.6274], ["O", 0.6197, 0.034, 0.2887], ["O", 0.7273, 0.6061, 0.6787], ["O", 0.8823, 0.7217, 0.7624], ["O", 0.3518, 0.5298, 0.2985], ["O", 0.8541, 0.1205, 0.3309], ["Al", 0.7306, 0.1908, 0.3305], ["Al", 0.3956, 0.9777, 0.6906], ["Al", 0.2638, 0.6275, 0.3015], ["Al", 0.7998, 0.5705, 0.6246], ["Al", 0.9179, 0.6541, 0.4324], ["Al", 0.0269, 0.0529, 0.6708], ["O", 0.9029, 0.7187, 0.2334], ["O", 0.581, 0.677, 0.5103], ["O", 0.7768, 0.8576, 0.2778], ["O", 0.0513, 0.8548, 0.4209], ["Al", 0.3836, 0.4759, 0.364], ["O", 0.945, 0.5804, 0.3805], ["Al", 0.4113, 0.4267, 0.2643], ["O", 0.6165, 0.8772, 0.3653], ["O", 0.353, 0.0757, 0.835], ["O", 0.2808, 0.6371, 0.7998], ["O", 0.2824, 0.2708, 0.2352], ["Al", 0.0958, 0.2148, 0.2406], ["O", 0.0658, 0.088, 0.6063], ["Al", 0.9663, 0.6338, 0.7802], ["O", 0.8848, 0.4596, 0.7929], ["O", 0.4664, 0.4146, 0.7039], ["O", 0.6776, 0.7658, 0.7236], ["O", 0.0307, 0.6834, 0.4887], ["Al", 0.1427, 0.6184, 0.509], ["O", 0.5142, 0.9013, 0.4472], ["O", 0.5763, 0.9459, 0.5413], ["O", 0.971, 0.372, 0.6575], ["Al", 0.6807, 0.9939, 0.4162], ["O", 0.4104, 0.8859, 0.8425], ["Al", 0.7574, 0.0118, 0.5214], ["O", 0.7917, 0.7163, 0.4376], ["Al", 0.9057, 0.9103, 0.441], ["O", 0.1032, 0.7478, 0.8248], ["O", 0.7928, 0.6768, 0.5787], ["O", 0.7761, 0.415, 0.4611], ["Al", 0.8474, 0.3061, 0.4519], ["Al", 0.2571, 0.1583, 0.8371], ["Al", 0.5672, 0.0084, 0.6014], ["O", 0.268, 0.6362, 0.3678], ["Al", 0.9528, 0.4091, 0.2436], ["O", 0.4021, 0.6192, 0.7044], ["O", 0.9068, 0.489, 0.1988], ["O", 0.8547, 0.2002, 0.5095], ["O", 0.9738, 0.6276, 0.6447], ["Al", 0.5607, 0.6133, 0.6873], ["O", 0.5422, 0.6806, 0.6224], ["O", 0.5657, 0.1809, 0.345], ["O", 0.3022, 0.9383, 0.4767], ["O", 0.2733, 0.6509, 0.4634], ["O", 0.2851, 0.7767, 0.5524], ["Al", 0.1149, 0.9874, 0.373], ["O", 0.2357, 0.2311, 0.8896], ["O", 0.8339, 0.3528, 0.2988], ["O", 0.3575, 0.089, 0.2872], ["O", 0.4654, 0.1544, 0.6854], ["O", 0.6183, 0.1445, 0.8034], ["Al", 0.0328, 0.2134, 0.3593], ["O", 0.054, 0.0353, 0.2283], ["O", 0.2281, 0.372, 0.3973], ["Al", 0.2558, 0.7717, 0.7906], ["O", 0.3208, 0.2645, 0.7807], ["O", 0.0909, 0.0862, 0.8027], ["O", 0.1278, 0.196, 0.3082], ["Al", 0.2155, 0.2609, 0.5875], ["O", 0.7783, 0.959, 0.46], ["Si", 0.6031, 0.3428, 0.47], ["Si", 0.477, 0.4014, 0.7676], ["O", 0.5772, 0.3363, 0.5304], ["O", 0.5596, 0.5357, 0.2302], ["O", 0.0816, 0.48, 0.5571], ["Al", 0.2008, 0.0898, 0.2719], ["O", 0.698, 0.3767, 0.6246], ["Si", 0.4581, 0.0344, 0.8104], ["Al", 0.6009, 0.6189, 0.4514], ["O", 0.2158, 0.6381, 0.6478], ["Al", 0.1719, 0.4941, 0.4147], ["Al", 0.4124, 0.8668, 0.5015], ["O", 0.7916, 0.2695, 0.7221], ["Si", 0.121, 0.706, 0.6718], ["Al", 0.9681, 0.4796, 0.3382], ["Al", 0.719, 0.9529, 0.3088], ["O", 0.472, 0.8922, 0.6534], ["Al", 0.9364, 0.8744, 0.2622], ["O", 0.0789, 0.9312, 0.3098], ["O", 0.6028, 0.3763, 0.7794], ["Al", 0.7802, 0.2887, 0.6545], ["Al", 0.4483, 0.9924, 0.3098], ["O", 0.0075, 0.296, 0.2247], ["Al", 0.6658, 0.7249, 0.5672], ["O", 0.2276, 0.8743, 0.656], ["O", 0.0359, 0.4224, 0.4652], ["Al", 0.0385, 0.3247, 0.5186], ["O", 0.7234, 0.1398, 0.6199], ["Al", 0.1473, 0.2103, 0.7501], ["O", 0.3741, 0.9362, 0.7565], ["Al", 0.3186, 0.5381, 0.7624], ["O", 0.4608, 0.5272, 0.7889], ["O", 0.3902, 0.9147, 0.3716], ["O", 0.1486, 0.3762, 0.7488], ["Al", 0.9729, 0.3014, 0.7185], ["O", 0.9363, 0.8754, 0.6794], ["Al", 0.3965, 0.0344, 0.42], ["O", 0.2011, 0.147, 0.6965], ["O", 0.7535, 0.1743, 0.4071], ["Al", 0.3755, 0.2447, 0.6754], ["Si", 0.815, 0.754, 0.714], ["O", 0.5559, 0.4432, 0.4426], ["O", 0.526, 0.1837, 0.4496], ["O", 0.1211, 0.899, 0.5612], ["H", 0.918, 0.5793, 0.2091], ["H", 0.6099, 0.6322, 0.2415], ["H", 0.3699, 0.8158, 0.2411], ["H", 0.8036, 0.6528, 0.2304], ["H", 0.4637, 0.838, 0.8442], ["H", 0.0987, 0.7324, 0.8609], ["H", 0.997, 0.0188, 0.8127], ["H", 0.2965, 0.2651, 0.9187]]}, "definitions": "The barrier for holes is the channel's valence edge less the insulator's, and that for electrons is the insulator's conduction edge less the channel's. By our own rule, the glass's valence edge passes over one filled level for every 20 anions, which in oxides usually puts it 0.2 to 0.7 eV under the highest, and with nitrogen can put it further. Its conduction edge passes over up to as many empty levels that are spread over fewer than ten atoms.", "run_times": ["r²SCAN and HSE06 on the channel in our DFT code, 2 runs (3 to 12 atoms): 8 to 30 s each on 16 vCPUs (AMD EPYC, Intel Xeon).", "melt, quench and vibrations of the glass with PET-MAD, 6 runs (125 atoms): 2,697 to 4,099 s each on 4 vCPUs (AMD EPYC).", "r²SCAN relaxation of the glass in our DFT code, 6 runs (125 atoms): 99 to 333 s each on 16 vCPUs (AMD EPYC, Intel Xeon).", "levels of the glass in our DFT code, once with HSE06 and twice with dielectric-dependent PBE0, 6 runs (125 atoms): 133 to 356 s each on 16 vCPUs (AMD EPYC, Intel Xeon).", "melt and quench of the film with PET-MAD, 16 runs (147 atoms): 881 to 2,013 s each on 4 vCPUs (Intel Xeon).", "relaxation of the sheet on the film with PET-MAD and D3, 16 runs (183 atoms): 422 to 798 s each on 4 vCPUs (AMD EPYC).", "r²SCAN+rVV10 relaxation of the stack in our DFT code, 16 runs (183 atoms): 65 to 716 s each on 16 vCPUs (AMD EPYC, Intel Xeon)."]}